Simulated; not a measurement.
{"formula": "SrPt4In", "space_group": "F-43m", "property": "optical response and colour of a metal", "method": {"name": "r²SCAN", "program": "dft", "known_error": "In our tests on 21 metals, its reflectance near 633 nm missed the measured one by 4 percentage points in the median, but by 19 to 28 in copper, TiN and AuAl₂, and in an earlier test by 38 in VN."}, "notes": ["The spectrum is that of independent particles, without local fields or spin–orbit coupling. The free electrons' damping isn't calculated, but taken as 0.1 eV. The transitions between bands are smeared by 0.1 eV, and their lifetimes, which would smooth peaks and dips, are left out.", "A reflectance is a flat surface's at normal incidence, and the colour is that of its mirror reflection in daylight. They and ε are means over polarisations. The film is free-standing and has that mean ε, and the sunlight is AM1.5G. The sphere is far smaller than the wavelength, and a value for a range is a mean over photon energy. The dip is the lowest clear local minimum from 390 to 750 nm, and its place is only rough.", "The lowest plasmon is taken as the first energy at which ε₁ rises through zero with an ε₂ under 2, or under 5 if that zero is sharp. The strongest peak of energy loss can lie far higher. Over 8 eV ε₁ often grazes zero, so the plasmon can be many eV wide, and another zero could have counted. Its energy hasn't been tested against measurement."], "values": {"unscreened_plasma_energy_of_free_electrons_eV": 3.81, "lowest_plasmon_eV": 10.15, "interband_onset_eV": null, "reflectance_percent": {"450 nm": 63, "550 nm": 60, "633 nm": 57, "650 nm": 56}, "permittivity_at_633_nm": {"ε1": 4.6, "ε2": 29}, "dip_in_reflectance": {"wavelength_nm": 500, "reflectance_percent": 55}, "interband_ε2": {"0.5 eV": 45, "0.75 eV": 75, "1 eV": 30, "1.25 eV": 23, "1.5 eV": 26, "2 eV": 30, "3 eV": 12, "5 eV": 6.6}, "colour_CIELAB": {"L*": 81, "a*": 2, "b*": -2, "C*": 3}, "sunlight_absorbed_by_an_opaque_piece_percent": 41, "daylight_through_a_10_nm_film_percent": 17, "absorption_of_a_small_sphere_in_water_um2_per_um3": {"400 to 700 nm": 13, "700 to 1350 nm": 5.0}, "mean_interband_ε2_from_800_to_2500_nm": 41}, "structure": {"cell": {"a": 7.684}, "sites": [["Sr", "4a", 0, 0, 0], ["Pt", "16e", 0.6244, 0.6244, 0.6244], ["In", "4c", 0.25, 0.25, 0.25]], "relaxed_in": "r²SCAN", "starting_structure": "a calculated one from the Alexandria database"}, "ground_state": {"method": "r²SCAN", "program": "dft", "energy_above_hull_meV_per_atom": 49, "magnetic_order": "none"}, "notes_on_the_results": {"notes": ["The mean ε₁ first rises through zero at 0.43 eV, but with an ε₂ of 51 that is too damped to count as a plasmon. The lowest zero that is sharp, or has little loss, is the plasmon at 10.15 eV.", "Up to 8 eV, the mean ε₂ of the transitions between bands has local peaks of 74 at 0.7 eV and 30 at 2.0 eV. It is already over 1 at 0.3 eV, the lowest energy that is looked at, so no onset is given. A clear window, in which it stays under 1 just above the plasmon, is looked for only where the plasmon lies under 5 eV.", "The absorption of a small sphere of it in water has no strong, clear peak between 0.5 and 5 eV, but rises to 69 μm² per μm³ by 5 eV. The sphere's plasmon needs ε₁ near −3.5 and a small ε₂."]}, "run_times": {"this_property": ["r²SCAN single point with independent-particle optics (6 atoms, 8×8×8 k-mesh, 107 bands, k·p interpolation between the k-points): 43 s on 4 vCPUs (AMD EPYC)."]}}